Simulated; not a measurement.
{"material": "amorphous B₂Hf₂O₇ on InP", "family": "amorphous insulators on silicon, germanium and other cubic channels", "design": {"channel": "InP", "host": "Hf", "guest": "B", "share": 0.5, "nitrogen": 0}, "what": "band alignment of amorphous B₂Hf₂O₇ and InP(001), as the mean of 10 stacks", "method": "A stack is periodic, with two abrupt interfaces on InP(001), and has no native oxide, interlayer, hydrogen or fixed charge. Both of the channel's faces end in In. The insulator has just enough extra anions to take the electrons of the faces' cut bonds. The insulator was melted and quenched between the faces by the learned potential PET-MAD, with every mass set to 25 u, under restraints that keep the channel whole, its back bonds free of anions, the anions apart and the film unpolarised. Then r²SCAN relaxed it for up to about eight steps at one k-point, with the channel's inner planes held, and lined up the two sides by the potentials at their atoms. The insulator's edges are medians over 6 cells of the glass alone, which PET-MAD quenched and r²SCAN relaxed. They are from PBE0 with 1/ε∞ of exact exchange, in one snapshot of PET-MAD's zero-point and 300 K vibrations. The channel's edges are HSE06's at r²SCAN's lattice, with the valence edge raised as spin–orbit coupling raises r²SCAN's. The code is our DFT code, but for the channel's lattice and spin–orbit shift and the glass's ε∞, which are VASP's. The optical permittivity is from r²SCAN in VASP.", "check_against_measurements": {"summary": "This method failed its check, against internal photoemission from one group on 12 channels and photoemission from seven groups on silicon. Between channels, a change in the insulator's conduction edge over the channel's valence edge was 0.68 eV off (root mean square), where 0.5 was allowed and predicting no change gives 0.70. A change of insulator was 0.69 eV off for electrons, against 0.64, and 0.87 for holes, against 0.92. Without silica, both were about twice as far off as predicting no change. Against internal photoemission, the conduction edges of insulators other than silica lay 0.5 eV too low on silicon, on average, and 0.5 eV too high on germanium. Barriers for holes were 0.7 eV too high on average, and Al₂O₃'s and HfO₂'s on silicon 0.9 to 2.3 eV too high. Nine of the alloy channels weren't compared, SiGe among them. The channel's gap, which the barrier for electrons subtracts, is unchecked, as are the density, the permittivity and the bonds.", "properties": {}}, "caveats": ["The potential feels no long-range field, and it sets where the ions near the interface end up, and so the interface's dipole. Melting eight pairs again in r²SCAN moved their mean barriers by up to 0.7 eV, and the standard errors leave that out.", "A stack has a gap if r²SCAN gives it over 0.3 eV at its one k-point. The others are averaged in, and the mean is unsound if they are the majority.", "By our own rule, a cell is partly crystallised if its cations' strongest Bragg peak is over half a perfect crystal's. Glassy ones have 0.15 to 0.4 of it, and some lie between.", "The hybrid's gaps of these glasses can miss those of real films by about 2 eV either way. Silica's is 9.9 eV against a measured 8.9 (Afanas'ev and Stesmans, 2000)."], "percent_of_stacks_with_a_gap": 90.0, "channel_gap_ev": 1.329, "values": {"electron_barrier_ev": 3.438, "hole_barrier_ev": 2.556, "insulator_gap_ev": 7.323, "density_g_cm3": 5.603, "optical_permittivity": 3.046}, "standard_errors_of_sampling": {"electron_barrier_ev": 0.124, "hole_barrier_ev": 0.085, "insulator_gap_ev": 0.133, "density_g_cm3": 0.103, "optical_permittivity": 0.043}, "standard_deviation_between_stacks_ev": 0.228, "with_the_glass_edges_from": {"r2scan": {"electron_barrier_ev": 2.546, "hole_barrier_ev": 1.072}, "hse06": {"electron_barrier_ev": 2.949, "hole_barrier_ev": 1.814}, "dielectric_dependent_pbe0_at_rest": {"electron_barrier_ev": 3.576, "hole_barrier_ev": 2.724}}, "partly_crystallised_but_counted_with_the_rest": {"stacks": "0 of 10", "cells_of_the_glass": "0 of 6"}, "definitions": "The barrier for holes is the channel's valence edge less the insulator's, and that for electrons is the insulator's conduction edge less the channel's. By our own rule, the glass's valence edge passes over one filled level for every 20 anions, which in oxides usually puts it 0.2 to 0.7 eV under the highest, and with nitrogen can put it further. Its conduction edge passes over up to as many empty levels that are spread over fewer than ten atoms.", "run_times": ["r²SCAN and HSE06 on the channel's crystal in our DFT code (8 atoms): 28 s on 16 vCPUs (AMD EPYC).", "melt, quench and vibrations of the glass with PET-MAD, 6 runs (110 atoms): 899 to 1,088 s each on 4 vCPUs (Intel Xeon).", "r²SCAN relaxation of the glass in our DFT code, 6 runs (110 atoms): 247 to 1,365 s each on 16 vCPUs (AMD EPYC, Intel Xeon).", "levels of the glass in our DFT code, once with HSE06 and twice with dielectric-dependent PBE0, 6 runs (110 atoms): 320 to 625 s each on 16 vCPUs (AMD EPYC, Intel Xeon).", "melt and quench of the insulator on the channel with PET-MAD, 10 runs (254 atoms): 606 to 1,537 s each on 16 vCPUs (AMD EPYC, Intel Xeon).", "r²SCAN relaxation of the stack in our DFT code, 10 runs (254 atoms): 384 to 1,019 s each on 16 vCPUs (Intel Xeon)."]}